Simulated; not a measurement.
{"material": "amorphous Si₇₀Al₃₀ oxynitride with 67% N", "nominal_atomic_percent": {"Al": 12.57, "N": 38.92, "O": 19.17, "Si": 29.34}, "how_its_cells_were_made": "The learned potential PET-MAD-S 1.6 cooled 6 melts of about 99 atoms (starting temperature 3700 to 4300 K) at 81 to 94 K/ps, with its pressure corrected to DFT's, to 45% of their starting temperature, and then to 300 K in a few ps. VASP, in r²SCAN+rVV10 without spin, then relaxed each glass's atoms and volume at 0 K. Springs kept the hot anions from pairing. So fast a quench leaves more disorder than a real glass has, and the composition may really crystallise or unmix.", "cell": "Number 2 of 6. One cell's values scatter about the glass's.", "atoms_in_the_cell": {"Al": 12, "N": 38, "O": 19, "Si": 29}, "structure": {"method": "A learned potential's quench, last relaxed in r²SCAN+rVV10 by our DFT code.", "cubic_cell_side_angstrom": 10.361, "positions_angstrom": {"Al": [[3.61, 9.67, 1.79], [0.45, 2.7, 4.52], [6.6, 1.52, 2.21], [6.44, 3.15, 8.12], [1.65, 4.14, 2.64], [0.63, 1.25, 1.76], [9.01, 3.84, 2.89], [5.15, 6.25, 8.05], [2.73, 5.02, 5.48], [4.76, 4.24, 0.28], [0.8, 8.92, 1.85], [0.98, 0.03, 5.07]], "N": [[3.43, 7.45, 10.31], [6.51, 1.66, 4.11], [5.11, 10.06, 5.67], [2.96, 8.0, 2.56], [0.86, 7.76, 8.64], [8.73, 0.89, 9.42], [4.23, 0.64, 2.9], [8.58, 8.5, 9.84], [5.99, 7.65, 1.33], [9.81, 5.61, 9.9], [3.64, 2.05, 4.81], [1.74, 3.97, 4.39], [3.05, 4.06, 9.94], [3.35, 1.39, 9.83], [8.35, 7.4, 7.39], [10.3, 9.37, 6.35], [9.12, 6.86, 5.13], [0.47, 8.2, 3.51], [0.81, 2.15, 0.19], [1.2, 1.11, 3.53], [5.9, 7.66, 8.88], [4.79, 9.82, 0.25], [8.96, 3.02, 4.54], [6.41, 4.94, 0.87], [0.96, 0.33, 8.61], [5.95, 1.44, 8.73], [2.49, 9.34, 5.1], [5.18, 4.46, 8.48], [7.3, 10.27, 1.46], [7.81, 3.65, 9.33], [3.32, 6.21, 7.9], [5.65, 2.44, 0.77], [9.45, 5.64, 2.54], [1.68, 5.59, 1.56], [2.67, 3.79, 6.96], [7.52, 2.07, 6.86], [2.85, 9.07, 7.91], [3.25, 0.97, 7.12]], "O": [[7.94, 2.87, 1.81], [4.5, 5.11, 5.25], [7.28, 9.71, 7.8], [2.28, 6.64, 5.01], [6.34, 5.95, 3.48], [7.0, 5.26, 6.0], [10.23, 3.01, 8.4], [8.33, 8.04, 2.71], [9.23, 4.92, 7.29], [6.04, 9.0, 3.52], [1.08, 1.71, 5.93], [0.2, 7.56, 0.82], [4.24, 5.61, 1.78], [0.17, 3.12, 2.42], [9.91, 10.19, 1.31], [7.79, 9.23, 5.34], [1.95, 10.16, 1.38], [2.72, 2.75, 1.93], [5.74, 7.43, 5.66]], "Si": [[7.68, 2.22, 5.22], [5.83, 5.9, 5.02], [3.53, 9.82, 6.34], [2.88, 1.66, 3.32], [8.43, 5.97, 6.42], [5.08, 8.2, 10.31], [10.31, 1.6, 9.21], [9.88, 7.36, 9.62], [4.95, 0.98, 4.46], [2.62, 7.49, 8.74], [5.04, 1.1, 10.08], [2.68, 0.44, 8.6], [9.29, 4.29, 8.8], [6.97, 8.76, 2.21], [5.87, 6.07, 1.92], [3.39, 4.48, 8.3], [7.43, 0.91, 8.17], [7.14, 3.49, 0.5], [8.58, 10.08, 0.32], [9.46, 7.12, 3.48], [2.41, 2.62, 0.17], [2.98, 6.68, 1.47], [8.98, 8.35, 6.05], [0.07, 5.88, 1.17], [0.89, 9.23, 7.75], [2.65, 2.29, 6.23], [7.45, 8.28, 8.53], [2.11, 7.95, 4.13], [6.21, 8.92, 5.12]]}}, "density": {"method": "The volume that VASP's r²SCAN+rVV10 gave after the learned potential's quench.", "known_error": "It was 4% from the measured density (root mean square) in 45 oxide glasses and dense films.", "g_per_cm3": 2.95}, "thermal_conductivity": {"method": "Calculated by the harmonic theory of Allen and Feldman, in r²SCAN+rVV10 without spin, by our plane-wave PAW DFT code. That relaxed the cell's atoms again at its volume, to 0.003 eV/Å, and found its force constants by perturbation theory, at 500 eV and Γ. They were interpolated to 4×4×4 wavevectors, with the long-ranged forces of the Born charges. A mode's diffusivity sums its couplings to the others by the heat flux, and we gave that sum's delta function a Gaussian's standard deviation of 1.7 meV, which is four spacings of the lower half of the modes. The modes have Bose–Einstein statistics, and the structure is frozen at every temperature. Anharmonicity, the long free paths of sound waves, any electrons' heat and a film's interfaces are left out.", "known_error": "It usually reads low, and it failed its check on films. For about 55 bulk oxide glasses at room temperature, it gave a median 0.8 of the measured value, and 0.65 to 1.1 for eight in ten. About a quarter of those were measured as diffusivities, which we multiplied by our own heat capacities. For 19 oxide and nitride films the median was 0.8 too, but that range was 0.5 to 1.6, and it predicted the changes between one laboratory's films no better than assuming none. In–Zn and In–Ga–Zn oxides read 0.45 to 0.75, and no oxide of Hf or Zr could be checked. Other temperatures are nearly unchecked, and the cold values can be much lower still, as Si₃N₄'s was at 100 K.", "cautions": ["Some of these results are doubtful; see the notes after them."], "at_300_k_w_per_m_k": 1.36, "along_x_y_and_z_at_300_k_w_per_m_k": [1.29, 1.37, 1.41], "by_temperature_w_per_m_k": {"100 K": 0.502, "150 K": 0.81, "200 K": 1.05, "250 K": 1.22, "300 K": 1.36, "400 K": 1.53, "500 K": 1.64, "600 K": 1.7}, "notes_on_the_results": {"cautions": ["In this cell, halving or doubling the Gaussian changes the value at 100 K by 12%."]}}, "dielectric_response": {"method": "Perturbation theory in r²SCAN+rVV10 by our DFT code, on a shifted 2×2×2 mesh, with the ions' part from the harmonic modes at Γ. One soft mode can dominate that part in a cell.", "known_error": "These weren't themselves checked against measurements. In 356 oxide cells both constants were a median 2% above those of a method in VASP, whose static constant erred by about 25% against measured oxides. That one was 1.6 to 1.8 times too high for five of nine films with much La or Zr, and only 0.4 to 0.6 of the four highest measured constants, those of Nb₂O₅, SrTa₂O₆, LaLuO₃ and a bismuth borate.", "electronic_dielectric_constant": 3.59, "static_dielectric_constant": 8.85, "mean_born_charges_e": {"Al": 2.75, "N": -2.34, "O": -2.01, "Si": 3.25}}, "run_times": ["r²SCAN+rVV10 relaxation, perturbation theory with a field and Allen–Feldman sums in our DFT code (98 atoms): 373 s on 16 vCPUs (AMD EPYC)."]}